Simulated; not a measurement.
{"formula": "C6H13O3P", "space_group": "P2_1/m", "property": "effective masses", "method": {"name": "r²SCAN+rVV10 without spin–orbit coupling or phonons, as the bare bands' conductivity masses, averaged over each edge's carriers at 300 K", "program": "The DFT code and BoltzTraP2 26.3.1"}, "notes": ["A carrier's mass is the harmonic mean over directions.", "The distance to the next band is the least at one k-point, among the states within 0.1 eV of the edge.", "Values are capped at 50 mₑ. A heavier mass is only rough, and the interpolation's noise can make it far too light.", "Coordinates of k are in the reciprocal axes of the conventional cell.", "The remaining notes are on the crystal's structure and ground state.", "In a crystal of molecules, the gap in r²SCAN+rVV10 was typically 35 to 45% narrower than by G₀W₀ in our tests."], "caution": "Some of these results are doubtful; see the notes after them.", "structure": {"cell": {"a": 6.382, "b": 6.78, "c": 8.949, "beta": 104.03}, "sites": [["C", "2e", 0.2182, 0.25, 0.165], ["C", "2e", 0.2643, 0.25, 0.5008], ["C", "4f", 0.1979, 0.0647, 0.4041], ["C", "4f", 0.2884, 0.0632, 0.2611], ["H", "2e", 0.0415, 0.25, 0.1242], ["H", "2e", 0.1929, 0.25, 0.6002], ["H", "2e", 0.4401, 0.25, 0.5469], ["H", "4f", 0.0215, 0.0567, 0.3673], ["H", "4f", 0.2335, 0.5686, 0.1922], ["H", "4f", 0.2508, 0.5678, 0.4729], ["H", "4f", 0.3045, 0.5574, 0.9201], ["H", "4f", 0.4654, 0.0574, 0.2953], ["P", "2e", 0.3188, 0.25, -0.005], ["O", "2e", 0.564, 0.25, 0.0366], ["O", "4f", 0.2218, 0.0702, 0.8931]], "relaxed_in": "r²SCAN+rVV10", "starting_structure": "a measured one from the Crystallography Open Database"}, "values": {"electron_mass_mₑ": 0.86, "electron_masses_by_direction_mₑ": {"along b": 0.59, "at 5° from c": 0.77, "at 5° from the normal to the bc plane": 2.0}, "electron_density_of_states_mass_mₑ": 0.95, "effective_density_of_conduction_states_at_300_K_per_cm3": 2.3e+19, "conduction_bottom_at": "Γ", "distance_to_the_next_conduction_band_eV": 1.01, "hole_mass_mₑ": 3.9, "hole_masses_by_direction_mₑ": {"along c": 1.6, "along b": 8.9, "normal to the bc plane": "over 50"}, "hole_density_of_states_mass_mₑ": 7.5, "effective_density_of_valence_states_at_300_K_per_cm3": 5.2e+20, "valence_top_at": "near k = (0.16, 0, −0.5)", "distance_to_the_next_valence_band_eV": 0.02}, "ground_state": {"method": "r²SCAN+rVV10", "program": "dft", "energy_above_hull_meV_per_atom": 32, "magnetic_order": "none"}, "notes_on_the_results": {"notes": ["Holes, whose edge lies at a point near k = (0.16, 0, −0.5): 1.56 mₑ along c, 8.89 along b and 95 normal to the bc plane, with a harmonic mean of 3.92. Their density-of-states mass, with all bands and valleys, is 7.54 mₑ. At the edge's own wavevector, the next band lies 0.27 eV lower. Among the states within 0.1 eV of the edge, that vertical distance falls to about 0.02 eV.", "The remaining notes are on the crystal's structure and ground state.", "Its volume ends 7% smaller and its cell's a ends 6% shorter than in the measured structure from which it began. The calculation leaves out thermal and zero-point expansion."], "on_the_method": {"known_error": "We have no test on crystals of molecules or on bands as narrow as its holes', whose masses depend strongly on the functional, and whose real carriers often hop as small polarons."}}, "run_times": {"this_property": ["r²SCAN+rVV10 single point with band energies, 6 runs (46 atoms, 24 k-points): from 6 s (bands at 1 k-point) to 22 s (bands at 320 k-points) on 16 vCPUs (AMD EPYC), summing to 89 s.", "BoltzTraP2, band interpolation and Boltzmann transport (46 atoms, 5 bands, 544 irreducible k-points): 4 s on 4 vCPUs (AMD EPYC).", "Together these used 24 vCPU-minutes."]}}